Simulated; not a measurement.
{"formula": "Li2PoBr6", "space_group": "P-31m", "property": "effective masses", "method": {"name": "r²SCAN+rVV10 without spin–orbit coupling or phonons, as the bare bands' conductivity masses, averaged over each edge's carriers at 300 K", "program": "The DFT code and BoltzTraP2 26.3.1", "known_error": "Without spin–orbit coupling, masses in compounds of Tl, Pb, Bi, Po or At can be far off, and in our tests on two lead chalcogenides were about four times the measured ones or more."}, "notes": ["A carrier's mass is the harmonic mean over directions.", "The distance to the next band is the least at one k-point, among the states within 0.1 eV of the edge.", "Spin–orbit coupling on its heavy atoms can change the masses markedly.", "Coordinates of k are in the reciprocal axes of the conventional cell.", "The remaining notes are on the crystal's structure and ground state.", "Nearly all the compounds of Po from which the hull is built are copies of like elements' compounds, so a missing competing phase is likelier than usual.", "Without spin–orbit coupling, the gap in r²SCAN+rVV10 of a compound of Pb, Bi or Po can be far wider than the real one, as it is in PbTe and Bi₂Te₃.", "With spin–orbit coupling a gap in r²SCAN+rVV10 is usually too narrow, so it needn't be nearer the real one than the gap without."], "values": {"electron_mass_mₑ": 1.1, "electron_masses_by_direction_mₑ": {"in the ab plane": 1.1, "along c": 1.2}, "electron_density_of_states_mass_mₑ": 1.4, "effective_density_of_conduction_states_at_300_K_per_cm3": 4e+19, "conduction_bottom_at": "A", "distance_to_the_next_conduction_band_eV": 0.06, "hole_mass_mₑ": 2.0, "hole_masses_by_direction_mₑ": {"in the ab plane": 2.1, "along c": 1.7}, "hole_density_of_states_mass_mₑ": 4.2, "effective_density_of_valence_states_at_300_K_per_cm3": 2.2e+20, "valence_top_at": "near k = (0.06, 0.06, 0.49)", "distance_to_the_next_valence_band_eV": 0.13}, "structure": {"cell": {"a": 6.79, "c": 6.302}, "sites": [["Li", "2c", "1/3", "2/3", 0], ["Po", "1a", 0, 0, 0], ["Br", "6k", 0.3385, 0, 0.2473]], "relaxed_in": "r²SCAN+rVV10", "starting_structure": "a calculated one, made by putting other elements into a structure from the Materials Project or the Crystallography Open Database, with its cell estimated from like compounds, by learned potentials and a fit to DFT's volumes"}, "ground_state": {"method": "r²SCAN+rVV10", "program": "dft", "energy_above_hull_meV_per_atom": 0, "magnetic_order": "none"}, "notes_on_the_results": {"notes": ["The valence band comes within 0.02 eV of its top at A too."]}, "run_times": {"this_property": ["r²SCAN+rVV10 single point with band energies, 3 runs (9 atoms, 4×4×4 k-mesh): from 8 s (bands at 1 k-point) to 16 s (bands at 37 k-points) on 4 vCPUs, summing to 37 s.", "r²SCAN+rVV10 single point with band energies, 4 runs (9 atoms, 4×4×4 k-mesh): from 12 s (bands at 214 k-points) to 16 s (bands at 320 k-points) on 16 vCPUs, summing to 58 s.", "BoltzTraP2, band interpolation and Boltzmann transport (9 atoms, 8 bands, 497 irreducible k-points): 26 s on 4 vCPUs (Intel Xeon).", "Together these used 20 vCPU-minutes."]}}